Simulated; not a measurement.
{"formula": "V6AlP", "space_group": "Pm-3", "property": "Bader charges", "method": {"name": "r²SCAN, with Bader's analysis of the density", "program": "our DFT code", "known_error": "In our tests on over 100 crystals, our DFT code's and VASP's mean charges of an element differed by 0.01 e in the median, and by about 0.3 e at most, in perchlorates, where our DFT code's match a calculation with all the electrons."}, "notes": ["A Bader charge is not an oxidation state: in a salt it's usually smaller, and in an alloy it also counts how the atoms share the space.", "Our own script averages the atoms' charges, and gives any maximum of the density on a bond between two like atoms of a non-metal or metalloid to those atoms.", "Electrons between the atoms, as in an electride, count as an atom's unless the density has a maximum there."], "caution": "The crystal's structure or ground state is in some doubt; see the notes after the results.", "structure": {"cell": {"a": 4.692}, "sites": [["V", "6f", 0.2587, 0, 0.5], ["Al", "1a", 0, 0, 0], ["P", "1b", 0.5, 0.5, 0.5]], "relaxed_in": "r²SCAN", "starting_structure": "a calculated one, made by putting other elements into a structure from the Materials Project or the Crystallography Open Database and relaxing it with the learned potential PET-OMat"}, "values": {"mean_charges_e": {"V": 0.34, "Al": -0.39, "P": -1.65}, "mean_basin_volumes_Å3": {"V": 11.9, "Al": 14.0, "P": 17.7}}, "ground_state": {"method": "r²SCAN", "program": "our DFT code", "energy_above_hull_meV_per_atom": 74, "magnetic_order": "ferromagnetic", "kind_of_order_is_decided_in_this_method": false}, "notes_on_the_results": {"notes": ["The remaining notes are on the crystal's structure and ground state.", "The magnetic order is undecided, since the lowest states are too close to rank with confidence. DFT often gives a metal weak moments that the real one lacks, so this one's may not be real."]}, "run_times": {"this_property": ["Our DFT code, r²SCAN single point with Bader charges (8 atoms, 864 k-points, spin-polarised): 38 s on 4 vCPUs (AMD EPYC)."]}}